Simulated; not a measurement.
{"subject": "A step of wet etching: the Si–N bond of Si(NH₂)₂F–NH₂, attacked in water by H₃O⁺ (hydrolysis), with 3 further water molecules", "context": "The cluster is a free molecule that stands for one site of silicon nitride, with no lattice to hold it. The etchant is met in acid baths. Clusters and etchants are crossed systematically, so this needn't be a workable etch, and one step's rate isn't a film's etch rate.", "cluster_smiles": "N[Si:1](N)(F)[NH2:2]", "etchant_smiles": "[OH3+:3]", "numbered_atoms": "1 is the centre, 2 leaves it, and 3 or an atom like it attacks. Protons on N, O, S and halogens are free to move, so the names are of the starting forms.", "total_charge": 1, "method": {"search": "A learned potential (OrbMol-v2), with a correction for the solvent that we fitted to DFT, searched at random for the complexes, intermediates and saddles, with protons passing directly or by way of the other molecules. It kept only paths on which the named etchant breaks the named bond, though a water may bind the centre too, and which leave the cluster's other bonds whole. So an attack by another of the molecules, on another bond or on a capping group may be faster. Most of that search ran on a quicker network that we taught to copy the potential, which then refined the lowest. All structures are closed shells, so no path by way of radicals, or of the solid's own electrons and holes, was searched.", "structures_and_vibrations": "B3LYP-D4 in PySCF, in a C-PCM continuum of water with SMD's radii (but at least 2 Å for metals), then converged the lowest candidates, followed each saddle downhill to both its ends by relaxations in short steps, and gave the vibrations, by differences of its forces. Its basis is def2-SVP on H to F, and def2-TZVP on heavier atoms without the main groups' f functions, with diffuse functions on N, chalcogens and halogens. Every structure, vibration and energy here is from DFT or beyond. ", "energies": "Final energies are single points by PySCF, in the def2-TZVPD basis with density fitting, in SMD's continuum of water at 25 °C, with SMD18's radii for Br and I and at least 2 Å for each metal. Elements past Kr have def2's scalar-relativistic core potentials, and there is no other relativity, no spin–orbit coupling and no counterpoise correction. The second continuum is C-PCM, with 1.2 times the van der Waals radii (1.32 Å for H, and at least 2.4 Å for metals) and no surface tensions. The values in a vacuum are on the same structures. There most ions with two or more negative charges don't bind their last electrons, which only the basis holds in. CCSD(T) is a composite estimate of its basis limit in a vacuum, with ωB97M-V's solvation energy added: Hartree–Fock in quadruple zeta, MP2's correlation extrapolated from triple and quadruple zeta (both by PySCF), and Psi4's DLPNO-CCSD(T) less its local MP2 in triple zeta, with its normal cut-offs, but for a tight one on pairs and looser ones on triples. The bases are jun-cc-pV(n+d)Z for H, B to F and Al to Cl, cc-pwCVnZ for the d block, and aug-cc-pwCVnZ less its highest diffuse shell for the heavier p block, with core potentials from Cu on. The d block's outer cores and the heavier p block's d shells are correlated, and other cores are frozen. On 14 small reactions of ours, the local approximation was 0.014 eV (0.6% of their mean size) from canonical CCSD(T) on average, and at most 0.04 eV (3%), and bound every complex a little too weakly.", "charges_and_bond_orders": "Charges, Wiberg's bond orders (both in intrinsic atomic orbitals) and frontier levels are ωB97M-V's in SMD. Atoms are numbered by their lines in that point's own structure, and angles are in degrees.", "free_energies": "A free energy adds to each method's energy the zero-point and thermal terms of a rigid rotor and harmonic oscillator, with Grimme's free-rotor entropy for soft modes, at 1 mol/L. Each state is the lowest arrangement that was found for it, with no symmetry number or entropy of conformers, so values are for one bond. Changes of conformer and of hydrogen bonds, the moves of protons away from an intermediate's centre or within the reactants' and products' complexes, and a metal's uptake of water are all taken to be fast.", "barriers_and_rates": "The barrier is the largest rise in free energy along the path, from the separate reactants, their complex, or any intermediate that is reached before that rise's top. B3LYP-D4, with estimated thermal terms, judges which minima off the path are so reached. But where such a minimum seemed deep enough to raise the barrier, and its way in lay within about 30 kJ/mol of that top, ωB97M-V at 25 °C settles it for all methods. Every method's barrier is along the path that is lowest by ωB97M-V, which needn't be its own lowest. Rates are Eyring's, with no tunnelling or recrossing. The continuum is that of pure water at 25 °C at every temperature, which is a rough stand-in for a hot or concentrated bath, and its own entropy is counted in the energy. Bringing molecules together costs a gas's entropy here, so a barrier from the separate reactants probably grows too fast with temperature, by roughly 15 kJ/mol in 100 K, and these rates give no reliable activation energy."}, "known_errors": "These calculations missed their check against measurements, in every method. On 31 measured rates of molecules in water, ωB97M-V's barriers are 13 kJ/mol (17%) off on average, which is over a hundredfold in rate. It orders 49 of 53 clearly different pairs of molecules' rates rightly, but its differences are about as far off as the measured ones are large. Against 19 etch rates of Si, Ge and their compounds, each taken as one site's barrier, it's 27 kJ/mol (30%) off, and orders only 16 of 21 clear pairs rightly, so it doesn't predict selectivities. Its 22 activation energies are 30 kJ/mol (51%) too low on average. No molecule tested an oxidation, fluoride's attack on Si, or any bond of Si or Ge but Si–O, and nothing tested HfO₂, ZrO₂, a low-k film or any III–V compound but AlN. For Si–N bonds, ωB97M-V's barriers are 38 kJ/mol (40%) too low on average against six etch rates of silicon nitride, and they wrongly make it faster than silica in dilute HF. Water's own path also runs in such a bath, so a barrier above water's doesn't mean that this etchant slows the step. In our own tests, three new searches in place of the one, with an earlier and less thorough way of following them up, moved 102 barriers by 4 kJ/mol (6%) on average, 13 of them by over 10, and by at most 26. Converging and vibrating the structures again in a triple-zeta basis on every atom moved 21 smaller cases' barriers by 1.2 kJ/mol (1.4%) on average, and by at most 4. The forces leave out the grid's response. Adding it, on a finer grid, moved 34 structures' free energies by 0.3 kJ/mol on average (0.4% of a typical barrier), and by at most 3.", "separate_reactants": {"about": "The zero of every level is the cluster alone at 1 mol/L, and the etchant together with its waters at 1 mol/L, each in the continuum.", "cluster": {"centre": "Si2", "centre's_charge": 1.85, "centre's_neighbours": [{"atoms": "Si2–N4", "group": "NH₂, which leaves", "length_ang": 1.7, "bond_order": 0.83, "charge": -1.06, "hydrogen_bonds_accepted": 0}, {"atoms": "Si2–N1", "group": "NH₂", "length_ang": 1.697, "bond_order": 0.84, "charge": -1.06, "hydrogen_bonds_accepted": 0, "angle_from_the_leaving_atom": 112}, {"atoms": "Si2–N3", "group": "NH₂", "length_ang": 1.704, "bond_order": 0.82, "charge": -1.07, "hydrogen_bonds_accepted": 0, "angle_from_the_leaving_atom": 115}, {"atoms": "Si2–F5", "group": "F", "length_ang": 1.645, "bond_order": 0.57, "charge": -0.61, "hydrogen_bonds_accepted": 0, "angle_from_the_leaving_atom": 101}], "highest_filled_eV": -9.662, "lowest_empty_eV": 0.86}, "etchant_with_its_waters": {"molecules": "H₃O⁺ + 3 H₂O", "highest_filled_eV": -12.24, "imaginary_modes_counted_as_real_per_cm": ["30i"]}}, "mechanism": "associative: the centre takes a new group, and the bond breaks afterwards", "lowest_path_found": [{"point": "the reactants' complex", "molecules": "SiH₇N₃F⁺ + 4 H₂O", "free_energy_at_25_C_kJ_per_mol": {"ωB97M-V": -3.5, "PBE0-D3(BJ)": -11.2, "r²SCAN-D4": -8.6, "LC-ωPBE-D3(BJ)": -4.7, "CCSD(T)": -4.1, "ωB97M-V in C-PCM": -8.7}, "energy_without_thermal_terms_by_ωB97M-V_kJ_per_mol": -73.6, "centre": "Si2", "centre's_charge": 1.91, "centre's_neighbours": [{"atoms": "Si2–N5", "group": "NH₂, which leaves", "length_ang": 1.688, "bond_order": 0.86, "charge": -1.03, "hydrogen_bonds_accepted": 1}, {"atoms": "Si2–N1", "group": "NH₃", "length_ang": 1.811, "bond_order": 0.57, "charge": -0.82, "hydrogen_bonds_accepted": 0, "angle_from_the_leaving_atom": 104}, {"atoms": "Si2–N3", "group": "NH₂", "length_ang": 1.669, "bond_order": 0.91, "charge": -1.05, "hydrogen_bonds_accepted": 0, "angle_from_the_leaving_atom": 112}, {"atoms": "Si2–F4", "group": "F", "length_ang": 1.611, "bond_order": 0.63, "charge": -0.58, "hydrogen_bonds_accepted": 0, "angle_from_the_leaving_atom": 118}]}, {"point": "saddle 1", "what": "Between the two ends of its descents, Si2–O9 forms.", "unstable_mode_per_cm": "78i", "that_mode_mostly_changes": ["Si2–O9"], "free_energy_at_25_C_kJ_per_mol": {"ωB97M-V": 6.5, "PBE0-D3(BJ)": 4.0, "r²SCAN-D4": 3.4, "LC-ωPBE-D3(BJ)": 8.7, "CCSD(T)": 7.3, "ωB97M-V in C-PCM": 1.4}, "energy_without_thermal_terms_by_ωB97M-V_kJ_per_mol": -63.5, "centre": "Si2", "centre's_charge": 1.9, "centre's_neighbours": [{"atoms": "Si2–N5", "group": "NH₂, which leaves", "length_ang": 1.7, "bond_order": 0.83, "charge": -1.02, "hydrogen_bonds_accepted": 1}, {"atoms": "Si2–N1", "group": "NH₂", "length_ang": 1.673, "bond_order": 0.9, "charge": -1.05, "hydrogen_bonds_accepted": 0, "angle_from_the_leaving_atom": 122}, {"atoms": "Si2–N3", "group": "NH₃", "length_ang": 1.825, "bond_order": 0.56, "charge": -0.8, "hydrogen_bonds_accepted": 0, "angle_from_the_leaving_atom": 107}, {"atoms": "Si2–F4", "group": "F", "length_ang": 1.613, "bond_order": 0.63, "charge": -0.58, "hydrogen_bonds_accepted": 0, "angle_from_the_leaving_atom": 107}, {"atoms": "Si2–O9", "group": "OH₂", "length_ang": 2.916, "bond_order": 0.05, "charge": -0.81, "hydrogen_bonds_accepted": 0, "angle_from_the_leaving_atom": 76}], "other_imaginary_modes_counted_as_real_per_cm": ["9i"]}, {"point": "intermediate 1", "what": "an adduct", "molecules": "SiH₉N₃OF⁺ + 3 H₂O", "free_energy_at_25_C_kJ_per_mol": {"ωB97M-V": -22.9, "PBE0-D3(BJ)": -24.8, "r²SCAN-D4": -30.4, "LC-ωPBE-D3(BJ)": -24.2, "CCSD(T)": -24.2, "ωB97M-V in C-PCM": -26.5}, "energy_without_thermal_terms_by_ωB97M-V_kJ_per_mol": -103.6, "note": "It's the same molecule as intermediate 2, but for its conformer and any protons away from the centre, with a like group named as the one that leaves. So no saddle need be crossed between them.", "centre": "Si2", "centre's_charge": 1.81, "centre's_neighbours": [{"atoms": "Si2–N5", "group": "NH₂, which leaves", "length_ang": 1.732, "bond_order": 0.77, "charge": -1.02, "hydrogen_bonds_accepted": 1}, {"atoms": "Si2–N1", "group": "NH₃", "length_ang": 1.959, "bond_order": 0.45, "charge": -0.77, "hydrogen_bonds_accepted": 0, "angle_from_the_leaving_atom": 91}, {"atoms": "Si2–N3", "group": "NH₂", "length_ang": 1.7, "bond_order": 0.86, "charge": -1.04, "hydrogen_bonds_accepted": 0, "angle_from_the_leaving_atom": 129}, {"atoms": "Si2–F4", "group": "F", "length_ang": 1.648, "bond_order": 0.57, "charge": -0.61, "hydrogen_bonds_accepted": 0, "angle_from_the_leaving_atom": 112}, {"atoms": "Si2–O7", "group": "OH₂", "length_ang": 1.852, "bond_order": 0.45, "charge": -0.71, "hydrogen_bonds_accepted": 0, "angle_from_the_leaving_atom": 90}]}, {"point": "intermediate 2", "what": "an adduct", "molecules": "SiH₉N₃OF⁺ + 3 H₂O", "free_energy_at_25_C_kJ_per_mol": {"ωB97M-V": -22.9, "PBE0-D3(BJ)": -25.0, "r²SCAN-D4": -30.3, "LC-ωPBE-D3(BJ)": -24.2, "CCSD(T)": -24.5, "ωB97M-V in C-PCM": -26.7}, "energy_without_thermal_terms_by_ωB97M-V_kJ_per_mol": -104.8, "note": "It's the same molecule as intermediate 1, but for its conformer and any protons away from the centre, with a like group named as the one that leaves. So no saddle need be crossed between them.", "centre": "Si2", "centre's_charge": 1.82, "centre's_neighbours": [{"atoms": "Si2–N5", "group": "NH₃, which leaves", "length_ang": 1.958, "bond_order": 0.45, "charge": -0.77, "hydrogen_bonds_accepted": 0}, {"atoms": "Si2–N1", "group": "NH₂", "length_ang": 1.699, "bond_order": 0.86, "charge": -1.04, "hydrogen_bonds_accepted": 0, "angle_from_the_leaving_atom": 91}, {"atoms": "Si2–N3", "group": "NH₂", "length_ang": 1.734, "bond_order": 0.77, "charge": -1.02, "hydrogen_bonds_accepted": 1, "angle_from_the_leaving_atom": 91}, {"atoms": "Si2–F4", "group": "F", "length_ang": 1.644, "bond_order": 0.57, "charge": -0.61, "hydrogen_bonds_accepted": 0, "angle_from_the_leaving_atom": 87}, {"atoms": "Si2–O8", "group": "OH₂", "length_ang": 1.851, "bond_order": 0.45, "charge": -0.72, "hydrogen_bonds_accepted": 0, "angle_from_the_leaving_atom": 175}], "imaginary_modes_counted_as_real_per_cm": ["76i"]}, {"point": "saddle 2", "what": "Between the two ends of its descents, H17 moves from O6 to O9.", "unstable_mode_per_cm": "569i", "that_mode_mostly_changes": ["O6–H17", "O9–H17"], "free_energy_at_25_C_kJ_per_mol": {"ωB97M-V": -15.3, "PBE0-D3(BJ)": -21.3, "r²SCAN-D4": -27.8, "LC-ωPBE-D3(BJ)": -19.5, "CCSD(T)": -13.7, "ωB97M-V in C-PCM": -19.5}, "energy_without_thermal_terms_by_ωB97M-V_kJ_per_mol": -87.8, "note": "By ωB97M-V, with the thermal terms, it lies under a neighbouring minimum, and so is no barrier from that side.", "centre": "Si2", "centre's_charge": 1.82, "centre's_neighbours": [{"atoms": "Si2–N5", "group": "NH₃, which leaves", "length_ang": 1.978, "bond_order": 0.43, "charge": -0.77, "hydrogen_bonds_accepted": 0}, {"atoms": "Si2–N1", "group": "NH₂", "length_ang": 1.738, "bond_order": 0.76, "charge": -1.02, "hydrogen_bonds_accepted": 1, "angle_from_the_leaving_atom": 90}, {"atoms": "Si2–N3", "group": "NH₂", "length_ang": 1.703, "bond_order": 0.84, "charge": -1.05, "hydrogen_bonds_accepted": 0, "angle_from_the_leaving_atom": 90}, {"atoms": "Si2–F4", "group": "F", "length_ang": 1.649, "bond_order": 0.57, "charge": -0.61, "hydrogen_bonds_accepted": 0, "angle_from_the_leaving_atom": 87}, {"atoms": "Si2–O6", "group": "OH", "length_ang": 1.812, "bond_order": 0.49, "charge": -0.78, "hydrogen_bonds_accepted": 1, "angle_from_the_leaving_atom": 176}], "other_changing_bonds": [{"atoms": "O6–H17", "length_ang": 1.21, "bond_order": 0.42}, {"atoms": "O9–H17", "length_ang": 1.209, "bond_order": 0.42}]}, {"point": "intermediate 3", "what": "an adduct", "molecules": "SiH₈N₃OF + H₃O⁺ + 2 H₂O", "free_energy_at_25_C_kJ_per_mol": {"ωB97M-V": -14.9, "PBE0-D3(BJ)": -22.1, "r²SCAN-D4": -27.5, "LC-ωPBE-D3(BJ)": -18.0, "CCSD(T)": -12.9, "ωB97M-V in C-PCM": -12.4}, "energy_without_thermal_terms_by_ωB97M-V_kJ_per_mol": -102.1, "centre": "Si2", "centre's_charge": 1.82, "centre's_neighbours": [{"atoms": "Si2–N5", "group": "NH₃, which leaves", "length_ang": 1.993, "bond_order": 0.41, "charge": -0.77, "hydrogen_bonds_accepted": 0}, {"atoms": "Si2–N1", "group": "NH₂", "length_ang": 1.757, "bond_order": 0.72, "charge": -1.01, "hydrogen_bonds_accepted": 1, "angle_from_the_leaving_atom": 89}, {"atoms": "Si2–N3", "group": "NH₂", "length_ang": 1.712, "bond_order": 0.83, "charge": -1.04, "hydrogen_bonds_accepted": 0, "angle_from_the_leaving_atom": 89}, {"atoms": "Si2–F4", "group": "F", "length_ang": 1.707, "bond_order": 0.5, "charge": -0.65, "hydrogen_bonds_accepted": 0, "angle_from_the_leaving_atom": 176}, {"atoms": "Si2–O8", "group": "OH", "length_ang": 1.712, "bond_order": 0.62, "charge": -0.86, "hydrogen_bonds_accepted": 1, "angle_from_the_leaving_atom": 85}]}, {"point": "saddle 3", "what": "Between the two ends of its descents, H18 moves from O6 to O7 and H19 moves from O7 to N1.", "unstable_mode_per_cm": "679i", "that_mode_mostly_changes": ["O7–H18", "O6–H18"], "free_energy_at_25_C_kJ_per_mol": {"ωB97M-V": -20.1, "PBE0-D3(BJ)": -30.3, "r²SCAN-D4": -37.5, "LC-ωPBE-D3(BJ)": -25.4, "CCSD(T)": -16.2, "ωB97M-V in C-PCM": -20.3}, "energy_without_thermal_terms_by_ωB97M-V_kJ_per_mol": -97.5, "note": "By ωB97M-V, with the thermal terms, it lies under a neighbouring minimum, and so is no barrier from that side.", "centre": "Si2", "centre's_charge": 1.82, "centre's_neighbours": [{"atoms": "Si2–N5", "group": "NH₃, which leaves", "length_ang": 1.989, "bond_order": 0.42, "charge": -0.77, "hydrogen_bonds_accepted": 0}, {"atoms": "Si2–N1", "group": "NH₂", "length_ang": 1.773, "bond_order": 0.68, "charge": -0.98, "hydrogen_bonds_accepted": 1, "angle_from_the_leaving_atom": 89}, {"atoms": "Si2–N3", "group": "NH₂", "length_ang": 1.71, "bond_order": 0.84, "charge": -1.04, "hydrogen_bonds_accepted": 0, "angle_from_the_leaving_atom": 89}, {"atoms": "Si2–F4", "group": "F", "length_ang": 1.708, "bond_order": 0.5, "charge": -0.65, "hydrogen_bonds_accepted": 0, "angle_from_the_leaving_atom": 177}, {"atoms": "Si2–O8", "group": "OH", "length_ang": 1.701, "bond_order": 0.65, "charge": -0.88, "hydrogen_bonds_accepted": 1, "angle_from_the_leaving_atom": 85}], "other_changing_bonds": [{"atoms": "N1–H19", "length_ang": 1.583, "bond_order": 0.22}, {"atoms": "O6–H18", "length_ang": 1.212, "bond_order": 0.42}, {"atoms": "O7–H18", "length_ang": 1.21, "bond_order": 0.42}, {"atoms": "O7–H19", "length_ang": 1.054, "bond_order": 0.62}]}, {"point": "intermediate 4", "what": "an adduct", "molecules": "SiH₉N₃OF⁺ + 3 H₂O", "free_energy_at_25_C_kJ_per_mol": {"ωB97M-V": -80.7, "PBE0-D3(BJ)": -83.7, "r²SCAN-D4": -89.3, "LC-ωPBE-D3(BJ)": -82.4, "CCSD(T)": -84.1, "ωB97M-V in C-PCM": -85.7}, "energy_without_thermal_terms_by_ωB97M-V_kJ_per_mol": -173.4, "note": "It's the same molecule as intermediate 7, but for its conformer and any protons away from the centre, with a like group named as the one that leaves. So no saddle need be crossed between them.", "centre": "Si2", "centre's_charge": 1.85, "centre's_neighbours": [{"atoms": "Si2–N5", "group": "NH₃, which leaves", "length_ang": 1.943, "bond_order": 0.47, "charge": -0.77, "hydrogen_bonds_accepted": 0}, {"atoms": "Si2–N1", "group": "NH₃", "length_ang": 1.947, "bond_order": 0.46, "charge": -0.77, "hydrogen_bonds_accepted": 0, "angle_from_the_leaving_atom": 176}, {"atoms": "Si2–N3", "group": "NH₂", "length_ang": 1.722, "bond_order": 0.79, "charge": -1.03, "hydrogen_bonds_accepted": 1, "angle_from_the_leaving_atom": 91}, {"atoms": "Si2–F4", "group": "F", "length_ang": 1.643, "bond_order": 0.58, "charge": -0.6, "hydrogen_bonds_accepted": 0, "angle_from_the_leaving_atom": 88}, {"atoms": "Si2–O9", "group": "OH", "length_ang": 1.64, "bond_order": 0.77, "charge": -0.94, "hydrogen_bonds_accepted": 0, "angle_from_the_leaving_atom": 94}]}, {"point": "saddle 4", "what": "Between the two ends of its descents, Si2–O9 forms.", "unstable_mode_per_cm": "29i", "that_mode_mostly_changes": ["Si2–O9"], "free_energy_at_25_C_kJ_per_mol": {"ωB97M-V": -41.7, "PBE0-D3(BJ)": -38.1, "r²SCAN-D4": -47.0, "LC-ωPBE-D3(BJ)": -41.4, "CCSD(T)": -40.3, "ωB97M-V in C-PCM": -42.2}, "energy_without_thermal_terms_by_ωB97M-V_kJ_per_mol": -133.7, "centre": "Si2", "centre's_charge": 1.83, "centre's_neighbours": [{"atoms": "Si2–N5", "group": "NH₃, which leaves", "length_ang": 1.938, "bond_order": 0.47, "charge": -0.75, "hydrogen_bonds_accepted": 0}, {"atoms": "Si2–N1", "group": "NH₃", "length_ang": 1.934, "bond_order": 0.47, "charge": -0.75, "hydrogen_bonds_accepted": 0, "angle_from_the_leaving_atom": 165}, {"atoms": "Si2–N3", "group": "NH₂", "length_ang": 1.766, "bond_order": 0.7, "charge": -1.01, "hydrogen_bonds_accepted": 1, "angle_from_the_leaving_atom": 96}, {"atoms": "Si2–F4", "group": "F", "length_ang": 1.682, "bond_order": 0.53, "charge": -0.63, "hydrogen_bonds_accepted": 0, "angle_from_the_leaving_atom": 86}, {"atoms": "Si2–O6", "group": "OH", "length_ang": 1.68, "bond_order": 0.68, "charge": -0.96, "hydrogen_bonds_accepted": 0, "angle_from_the_leaving_atom": 94}, {"atoms": "Si2–O9", "group": "OH₂", "length_ang": 2.226, "bond_order": 0.23, "charge": -0.7, "hydrogen_bonds_accepted": 0, "angle_from_the_leaving_atom": 81}]}, {"point": "intermediate 5", "what": "an adduct", "molecules": "SiH₁₁N₃O₂F⁺ + 2 H₂O", "free_energy_at_25_C_kJ_per_mol": {"ωB97M-V": -49.4, "PBE0-D3(BJ)": -49.7, "r²SCAN-D4": -59.5, "LC-ωPBE-D3(BJ)": -52.9, "CCSD(T)": -47.4, "ωB97M-V in C-PCM": -49.5}, "energy_without_thermal_terms_by_ωB97M-V_kJ_per_mol": -146.7, "centre": "Si2", "centre's_charge": 1.82, "centre's_neighbours": [{"atoms": "Si2–N5", "group": "NH₃, which leaves", "length_ang": 1.955, "bond_order": 0.45, "charge": -0.75, "hydrogen_bonds_accepted": 0}, {"atoms": "Si2–N1", "group": "NH₂", "length_ang": 1.792, "bond_order": 0.66, "charge": -1.01, "hydrogen_bonds_accepted": 1, "angle_from_the_leaving_atom": 92}, {"atoms": "Si2–N3", "group": "NH₃", "length_ang": 1.958, "bond_order": 0.45, "charge": -0.76, "hydrogen_bonds_accepted": 0, "angle_from_the_leaving_atom": 172}, {"atoms": "Si2–F4", "group": "F", "length_ang": 1.706, "bond_order": 0.51, "charge": -0.64, "hydrogen_bonds_accepted": 0, "angle_from_the_leaving_atom": 87}, {"atoms": "Si2–O6", "group": "OH₂", "length_ang": 1.928, "bond_order": 0.39, "charge": -0.7, "hydrogen_bonds_accepted": 0, "angle_from_the_leaving_atom": 88}, {"atoms": "Si2–O9", "group": "OH", "length_ang": 1.706, "bond_order": 0.64, "charge": -0.95, "hydrogen_bonds_accepted": 0, "angle_from_the_leaving_atom": 92}]}, {"point": "saddle 5", "what": "Between the two ends of its descents, H11 moves from O7 to N1, H16 moves from O6 to O8 and H19 moves from O8 to O7.", "unstable_mode_per_cm": "364i", "that_mode_mostly_changes": ["O7–H19", "O8–H19", "N1–H11", "O6–H16"], "free_energy_at_25_C_kJ_per_mol": {"ωB97M-V": -37.2, "PBE0-D3(BJ)": -45.8, "r²SCAN-D4": -59.8, "LC-ωPBE-D3(BJ)": -45.7, "CCSD(T)": -31.2, "ωB97M-V in C-PCM": -35.0}, "energy_without_thermal_terms_by_ωB97M-V_kJ_per_mol": -126.9, "centre": "Si2", "centre's_charge": 1.81, "centre's_neighbours": [{"atoms": "Si2–N5", "group": "NH₃, which leaves", "length_ang": 1.97, "bond_order": 0.43, "charge": -0.75, "hydrogen_bonds_accepted": 0}, {"atoms": "Si2–N1", "group": "NH₂", "length_ang": 1.823, "bond_order": 0.61, "charge": -0.97, "hydrogen_bonds_accepted": 1, "angle_from_the_leaving_atom": 92}, {"atoms": "Si2–N3", "group": "NH₃", "length_ang": 1.972, "bond_order": 0.43, "charge": -0.76, "hydrogen_bonds_accepted": 0, "angle_from_the_leaving_atom": 175}, {"atoms": "Si2–F4", "group": "F", "length_ang": 1.726, "bond_order": 0.49, "charge": -0.65, "hydrogen_bonds_accepted": 0, "angle_from_the_leaving_atom": 87}, {"atoms": "Si2–O6", "group": "OH", "length_ang": 1.792, "bond_order": 0.53, "charge": -0.85, "hydrogen_bonds_accepted": 1, "angle_from_the_leaving_atom": 90}, {"atoms": "Si2–O9", "group": "OH", "length_ang": 1.733, "bond_order": 0.61, "charge": -0.96, "hydrogen_bonds_accepted": 0, "angle_from_the_leaving_atom": 90}], "other_changing_bonds": [{"atoms": "N1–H11", "length_ang": 1.531, "bond_order": 0.26}, {"atoms": "O6–H16", "length_ang": 1.417, "bond_order": 0.26}, {"atoms": "O7–H11", "length_ang": 1.073, "bond_order": 0.59}, {"atoms": "O7–H19", "length_ang": 1.347, "bond_order": 0.31}, {"atoms": "O8–H16", "length_ang": 1.071, "bond_order": 0.58}, {"atoms": "O8–H19", "length_ang": 1.108, "bond_order": 0.53}]}, {"point": "intermediate 6", "what": "an adduct", "molecules": "SiH₁₁N₃O₂F⁺ + 2 H₂O", "free_energy_at_25_C_kJ_per_mol": {"ωB97M-V": -124.0, "PBE0-D3(BJ)": -122.0, "r²SCAN-D4": -130.3, "LC-ωPBE-D3(BJ)": -127.9, "CCSD(T)": -125.7, "ωB97M-V in C-PCM": -129.7}, "energy_without_thermal_terms_by_ωB97M-V_kJ_per_mol": -222.2, "centre": "Si2", "centre's_charge": 1.83, "centre's_neighbours": [{"atoms": "Si2–N5", "group": "NH₃, which leaves", "length_ang": 1.95, "bond_order": 0.46, "charge": -0.76, "hydrogen_bonds_accepted": 0}, {"atoms": "Si2–N1", "group": "NH₃", "length_ang": 1.962, "bond_order": 0.45, "charge": -0.76, "hydrogen_bonds_accepted": 0, "angle_from_the_leaving_atom": 174}, {"atoms": "Si2–N3", "group": "NH₃", "length_ang": 1.955, "bond_order": 0.46, "charge": -0.76, "hydrogen_bonds_accepted": 0, "angle_from_the_leaving_atom": 90}, {"atoms": "Si2–F4", "group": "F", "length_ang": 1.705, "bond_order": 0.5, "charge": -0.65, "hydrogen_bonds_accepted": 0, "angle_from_the_leaving_atom": 88}, {"atoms": "Si2–O6", "group": "OH", "length_ang": 1.726, "bond_order": 0.59, "charge": -0.91, "hydrogen_bonds_accepted": 1, "angle_from_the_leaving_atom": 92}, {"atoms": "Si2–O9", "group": "OH", "length_ang": 1.715, "bond_order": 0.64, "charge": -0.95, "hydrogen_bonds_accepted": 0, "angle_from_the_leaving_atom": 92}], "imaginary_modes_counted_as_real_per_cm": ["28i"]}, {"point": "saddle 6", "what": "Between the two ends of its descents, Si2–N5 breaks.", "unstable_mode_per_cm": "150i", "that_mode_mostly_changes": ["Si2–N5"], "free_energy_at_25_C_kJ_per_mol": {"ωB97M-V": -87.6, "PBE0-D3(BJ)": -83.0, "r²SCAN-D4": -94.7, "LC-ωPBE-D3(BJ)": -85.0, "CCSD(T)": -88.3, "ωB97M-V in C-PCM": -91.1}, "energy_without_thermal_terms_by_ωB97M-V_kJ_per_mol": -175.2, "centre": "Si2", "centre's_charge": 1.89, "centre's_neighbours": [{"atoms": "Si2–N5", "group": "NH₃, which leaves", "length_ang": 2.837, "bond_order": 0.1, "charge": -0.85, "hydrogen_bonds_accepted": 0}, {"atoms": "Si2–N1", "group": "NH₃", "length_ang": 1.922, "bond_order": 0.47, "charge": -0.76, "hydrogen_bonds_accepted": 0, "angle_from_the_leaving_atom": 85}, {"atoms": "Si2–N3", "group": "NH₃", "length_ang": 1.936, "bond_order": 0.47, "charge": -0.76, "hydrogen_bonds_accepted": 0, "angle_from_the_leaving_atom": 84}, {"atoms": "Si2–F4", "group": "F", "length_ang": 1.652, "bond_order": 0.57, "charge": -0.61, "hydrogen_bonds_accepted": 0, "angle_from_the_leaving_atom": 71}, {"atoms": "Si2–O6", "group": "OH", "length_ang": 1.64, "bond_order": 0.75, "charge": -0.95, "hydrogen_bonds_accepted": 0, "angle_from_the_leaving_atom": 178}, {"atoms": "Si2–O9", "group": "OH", "length_ang": 1.684, "bond_order": 0.66, "charge": -0.9, "hydrogen_bonds_accepted": 1, "angle_from_the_leaving_atom": 74}]}, {"point": "the products' complex", "molecules": "SiH₈N₂O₂F⁺ + NH₃ + 2 H₂O", "free_energy_at_25_C_kJ_per_mol": {"ωB97M-V": -123.0, "PBE0-D3(BJ)": -125.4, "r²SCAN-D4": -137.4, "LC-ωPBE-D3(BJ)": -124.4, "CCSD(T)": -126.0, "ωB97M-V in C-PCM": -129.2}, "energy_without_thermal_terms_by_ωB97M-V_kJ_per_mol": -212.3, "centre": "Si2", "centre's_charge": 1.9, "centre's_neighbours": [{"atoms": "Si2–N5", "group": "NH₃, which leaves", "length_ang": 3.824, "bond_order": 0, "charge": -0.81, "hydrogen_bonds_accepted": 1}, {"atoms": "Si2–N1", "group": "NH₃", "length_ang": 1.948, "bond_order": 0.46, "charge": -0.76, "hydrogen_bonds_accepted": 0}, {"atoms": "Si2–N3", "group": "NH₃", "length_ang": 1.943, "bond_order": 0.46, "charge": -0.76, "hydrogen_bonds_accepted": 0}, {"atoms": "Si2–F4", "group": "F", "length_ang": 1.64, "bond_order": 0.58, "charge": -0.6, "hydrogen_bonds_accepted": 0}, {"atoms": "Si2–O6", "group": "OH", "length_ang": 1.641, "bond_order": 0.76, "charge": -0.94, "hydrogen_bonds_accepted": 0}, {"atoms": "Si2–O9", "group": "OH", "length_ang": 1.634, "bond_order": 0.77, "charge": -0.93, "hydrogen_bonds_accepted": 1}]}], "barrier": {"at_25_C_kJ_per_mol": {"ωB97M-V": 43.6, "PBE0-D3(BJ)": 45.8, "r²SCAN-D4": 42.4, "LC-ωPBE-D3(BJ)": 42.9, "CCSD(T)": 52.9, "ωB97M-V in C-PCM": 50.9}, "range_over_the_methods_kJ_per_mol": 10.5, "that_range_as_percent_of_ωB97M-V's_barrier": 24, "by_ωB97M-V_it_runs": "from intermediate 7, a side well that is reached more easily than that top, to saddle 5", "its_parts_by_ωB97M-V_kJ_per_mol": {"energy_in_a_vacuum": 39.6, "the_continuum": 7.0, "zero_point_energy": -9.9, "thermal_enthalpy": -6.3, "minus_T_times_entropy": 13.1}, "the_same_rise_by_the_structures'_B3LYP-D4_kJ_per_mol": 45.7}, "rates": [{"celsius": 25, "barrier_by_ωB97M-V_kJ_per_mol": 43.6, "log10_of_the_rate_per_second_with_1_mol_per_L_of_etchant": {"ωB97M-V": 5.2, "PBE0-D3(BJ)": 4.8, "r²SCAN-D4": 5.4, "LC-ωPBE-D3(BJ)": 5.3, "CCSD(T)": 3.5, "ωB97M-V in C-PCM": 3.9}}, {"celsius": 80, "barrier_by_ωB97M-V_kJ_per_mol": 45.8, "log10_of_the_rate_per_second_with_1_mol_per_L_of_etchant": {"ωB97M-V": 6.1, "PBE0-D3(BJ)": 6.0, "r²SCAN-D4": 6.6, "LC-ωPBE-D3(BJ)": 6.6, "CCSD(T)": 4.7, "ωB97M-V in C-PCM": 5.0}}, {"celsius": 160, "barrier_by_ωB97M-V_kJ_per_mol": 49.3, "log10_of_the_rate_per_second_with_1_mol_per_L_of_etchant": {"ωB97M-V": 7.0, "PBE0-D3(BJ)": 7.3, "r²SCAN-D4": 7.7, "LC-ωPBE-D3(BJ)": 7.8, "CCSD(T)": 5.9, "ωB97M-V in C-PCM": 6.1}}], "another_path": {"mechanism": "associative: the centre takes a new group, and the bond breaks afterwards", "points": ["the reactants' complex", "saddle 1", "intermediate 1", "intermediate 2", "saddle 2", "intermediate 3", "saddle 3", "intermediate 4", {"point": "saddle 7", "what": "Between the two ends of its descents, Si2–N5 breaks.", "unstable_mode_per_cm": "86i", "that_mode_mostly_changes": ["Si2–N5"], "free_energy_at_25_C_kJ_per_mol": {"ωB97M-V": -28.8, "PBE0-D3(BJ)": -32.0, "r²SCAN-D4": -36.9, "LC-ωPBE-D3(BJ)": -25.3, "CCSD(T)": -28.7, "ωB97M-V in C-PCM": -37.7}, "energy_without_thermal_terms_by_ωB97M-V_kJ_per_mol": -102.1, "centre": "Si2", "centre's_charge": 1.94, "centre's_neighbours": [{"atoms": "Si2–N5", "group": "NH₃, which leaves", "length_ang": 3.186, "bond_order": 0.04, "charge": -0.87, "hydrogen_bonds_accepted": 0}, {"atoms": "Si2–N1", "group": "NH₃", "length_ang": 1.821, "bond_order": 0.57, "charge": -0.81, "hydrogen_bonds_accepted": 0, "angle_from_the_leaving_atom": 174}, {"atoms": "Si2–N3", "group": "NH₂", "length_ang": 1.69, "bond_order": 0.84, "charge": -1.04, "hydrogen_bonds_accepted": 1, "angle_from_the_leaving_atom": 70}, {"atoms": "Si2–F4", "group": "F", "length_ang": 1.604, "bond_order": 0.64, "charge": -0.57, "hydrogen_bonds_accepted": 0, "angle_from_the_leaving_atom": 81}, {"atoms": "Si2–O9", "group": "OH", "length_ang": 1.597, "bond_order": 0.86, "charge": -0.92, "hydrogen_bonds_accepted": 0, "angle_from_the_leaving_atom": 77}]}, "the products' complex"], "barrier_at_25_C_kJ_per_mol": {"ωB97M-V": 51.9, "PBE0-D3(BJ)": 51.8, "r²SCAN-D4": 52.5, "LC-ωPBE-D3(BJ)": 57.5, "CCSD(T)": 55.4, "ωB97M-V in C-PCM": 48.1}}, "a_third_path": {"mechanism": "associative: the centre takes a new group, and the bond breaks afterwards", "points": ["the reactants' complex", {"point": "saddle 8", "what": "Between the two ends of its descents, Si2–O8 forms.", "unstable_mode_per_cm": "76i", "that_mode_mostly_changes": ["Si2–O8"], "free_energy_at_25_C_kJ_per_mol": {"ωB97M-V": 8.1, "PBE0-D3(BJ)": 5.3, "r²SCAN-D4": 4.6, "LC-ωPBE-D3(BJ)": 10.6, "CCSD(T)": 8.1, "ωB97M-V in C-PCM": 1.3}, "energy_without_thermal_terms_by_ωB97M-V_kJ_per_mol": -65.2, "centre": "Si2", "centre's_charge": 1.91, "centre's_neighbours": [{"atoms": "Si2–N5", "group": "NH₃, which leaves", "length_ang": 1.823, "bond_order": 0.55, "charge": -0.81, "hydrogen_bonds_accepted": 0}, {"atoms": "Si2–N1", "group": "NH₂", "length_ang": 1.701, "bond_order": 0.83, "charge": -1.02, "hydrogen_bonds_accepted": 1, "angle_from_the_leaving_atom": 109}, {"atoms": "Si2–N3", "group": "NH₂", "length_ang": 1.675, "bond_order": 0.89, "charge": -1.05, "hydrogen_bonds_accepted": 0, "angle_from_the_leaving_atom": 113}, {"atoms": "Si2–F4", "group": "F", "length_ang": 1.613, "bond_order": 0.63, "charge": -0.58, "hydrogen_bonds_accepted": 0, "angle_from_the_leaving_atom": 99}, {"atoms": "Si2–O8", "group": "OH₂", "length_ang": 2.856, "bond_order": 0.06, "charge": -0.81, "hydrogen_bonds_accepted": 0, "angle_from_the_leaving_atom": 72}]}, "intermediate 2", "saddle 2", "intermediate 3", "saddle 3", "intermediate 4", "saddle 7", "the products' complex"], "barrier_at_25_C_kJ_per_mol": {"ωB97M-V": 51.9, "PBE0-D3(BJ)": 51.8, "r²SCAN-D4": 52.5, "LC-ωPBE-D3(BJ)": 57.5, "CCSD(T)": 55.4, "ωB97M-V in C-PCM": 48.1}}, "other_minima": [{"point": "intermediate 7", "what": "an adduct", "molecules": "SiH₉N₃OF⁺ + 3 H₂O", "free_energy_at_25_C_kJ_per_mol": {"ωB97M-V": -80.8, "PBE0-D3(BJ)": -83.9, "r²SCAN-D4": -89.4, "LC-ωPBE-D3(BJ)": -82.7, "CCSD(T)": -84.0, "ωB97M-V in C-PCM": -85.9}, "energy_without_thermal_terms_by_ωB97M-V_kJ_per_mol": -173.5, "note": "It's the same molecule as intermediate 4, but for its conformer and any protons away from the centre, with a like group named as the one that leaves. So no saddle need be crossed between them.", "centre": "Si2", "centre's_charge": 1.85, "centre's_neighbours": [{"atoms": "Si2–N5", "group": "NH₂, which leaves", "length_ang": 1.722, "bond_order": 0.79, "charge": -1.03, "hydrogen_bonds_accepted": 1}, {"atoms": "Si2–N1", "group": "NH₃", "length_ang": 1.942, "bond_order": 0.47, "charge": -0.77, "hydrogen_bonds_accepted": 0, "angle_from_the_leaving_atom": 91}, {"atoms": "Si2–N3", "group": "NH₃", "length_ang": 1.947, "bond_order": 0.46, "charge": -0.76, "hydrogen_bonds_accepted": 0, "angle_from_the_leaving_atom": 91}, {"atoms": "Si2–F4", "group": "F", "length_ang": 1.643, "bond_order": 0.58, "charge": -0.6, "hydrogen_bonds_accepted": 0, "angle_from_the_leaving_atom": 121}, {"atoms": "Si2–O6", "group": "OH", "length_ang": 1.64, "bond_order": 0.77, "charge": -0.94, "hydrogen_bonds_accepted": 0, "angle_from_the_leaving_atom": 123}]}], "net_reaction": {"about": "That bond's reaction with the neutral reagent, between separate molecules in the continuum with no explicit water, each at 1 mol/L but for water, which is pure. Against eight measured equilibria, ωB97M-V's net reactions are 28 kJ/mol (109%) too favourable for the four in which HF replaces a borate's OH, and 6 (47%) off on average for the rest.", "smiles": "N[Si](N)(N)F + O >> N + N[Si](N)(O)F", "free_energy_at_25_C_kJ_per_mol": {"ωB97M-V": -47.5, "PBE0-D3(BJ)": -45.3, "r²SCAN-D4": -50.7, "LC-ωPBE-D3(BJ)": -44.5, "CCSD(T)": -47.9, "ωB97M-V in C-PCM": -52.4}, "energy_without_thermal_terms_by_ωB97M-V_kJ_per_mol": -41.4}, "other_saddles_or_held_points": {"about": "These are the structures' own B3LYP-D4 energies, with no thermal terms, above the reactants' complex. None is on the paths above.", "list": [{"between": ["intermediate 7", "an adduct"], "is_a_saddle": true, "energy_kJ_per_mol": -33.2, "changing_bonds_ang": ["Si–O 2.21"]}, {"between": ["intermediate 6", "an adduct"], "is_a_saddle": true, "energy_kJ_per_mol": -31.7, "changing_bonds_ang": ["N–H 1.54", "O–H 1.41", "O–H 1.35", "O–H 1.07", "O–H 1.11", "O–H 1.07"]}, {"between": ["intermediate 4", "intermediate 2"], "is_a_saddle": true, "energy_kJ_per_mol": -2.9, "changing_bonds_ang": ["O–H 1.29", "O–H 1.52", "O–H 1.14", "O–H 1.04"]}]}, "starts_in_the_search": 8717, "doubts": ["Some of these results are doubtful; see the notes after them."], "series": ["Si–NH₂, with NH₂ or F on the centre, in which what changes is the number of F groups on the centre", "Si(NH₂)₂F–NH₂ with each etchant"], "structures_ang": {"the separate cluster": ["N -1.068 -1.245 0.140", "Si -0.174 0.197 0.109", "N 1.310 -0.103 0.890", "N -0.053 0.845 -1.459", "F -0.991 1.392 0.891", "H -2.045 -1.271 -0.142", "H -0.846 -1.994 0.792", "H 2.080 0.554 0.775", "H 1.338 -0.533 1.813", "H 0.386 0.311 -2.205", "H 0.062 1.846 -1.604"], "the reactants' complex": ["N -0.257 -0.541 1.351", "Si -1.740 -0.778 0.338", "N -1.899 -2.281 -0.369", "F -2.878 -0.660 1.472", "N -1.644 0.464 -0.802", "O 2.047 -0.608 -0.291", "O 2.526 1.948 0.643", "O 0.190 2.118 2.052", "O 0.617 -0.214 -2.563", "H -0.167 0.453 1.701", "H -0.237 -1.157 2.174", "H -2.280 -3.087 0.122", "H -1.419 -2.534 -1.230", "H -1.318 1.388 -0.516", "H -2.386 0.550 -1.498", "H 0.622 -0.717 0.807", "H 2.433 1.045 0.256", "H 2.733 -1.291 -0.337", "H 2.638 2.539 -0.117", "H 1.026 2.181 1.522", "H -0.430 2.730 1.625", "H -0.200 0.008 -2.061", "H 0.386 -0.999 -3.084", "H 1.636 -0.558 -1.192"], "saddle 1": ["N 0.776 -0.669 2.914", "Si 0.745 -0.899 1.257", "N 1.419 0.512 0.316", "F 1.879 -2.006 0.957", "N -0.661 -1.413 0.450", "O -0.205 -1.976 -2.325", "O -1.537 2.102 -1.092", "O 0.472 0.636 -2.314", "O -1.084 1.357 1.513", "H 1.618 -0.825 3.465", "H 0.096 -0.082 3.389", "H 1.064 1.393 0.710", "H 2.446 0.548 0.362", "H -1.420 -0.734 0.376", "H -1.049 -2.298 0.784", "H -0.400 -1.871 -1.361", "H 0.231 -0.308 -2.506", "H -1.053 -2.210 -2.733", "H -2.395 1.840 -1.458", "H -0.869 1.593 -1.609", "H 1.015 0.944 -3.055", "H 1.151 0.524 -0.703", "H -1.316 1.694 0.613", "H -0.924 2.147 2.050"], "intermediate 1": ["N -0.892 -1.517 2.064", "Si 0.060 -0.662 0.580", "N 1.091 -2.003 0.419", "F -1.376 -0.686 -0.230", "N 0.273 0.787 1.504", "O 1.478 -1.325 -2.943", "O 0.858 0.157 -0.877", "O -1.685 2.639 0.616", "O -0.295 2.329 -1.700", "H -0.300 -1.698 2.882", "H -1.294 -2.420 1.788", "H 1.083 -2.802 1.046", "H 1.884 -2.024 -0.216", "H 1.072 1.373 1.263", "H 0.194 0.738 2.519", "H 1.652 -0.796 -3.738", "H -1.678 -0.946 2.392", "H 0.764 -1.931 -3.199", "H 0.411 1.005 -1.227", "H 1.073 -0.415 -1.681", "H -1.046 2.004 1.037", "H -1.549 3.481 1.075", "H -0.882 2.559 -0.932", "H -0.896 2.153 -2.441"], "intermediate 2": ["N 2.019 -1.087 -0.811", "Si 0.576 -0.190 -0.825", "N -1.022 -0.709 -0.397", "F 0.615 1.383 -1.299", "N 0.258 -0.651 -2.702", "O -0.636 2.318 1.709", "O -2.562 1.666 -0.099", "O 0.910 0.409 0.894", "O 1.151 -1.408 2.758", "H 2.323 -1.696 -1.564", "H 2.641 -1.124 -0.009", "H -1.519 -1.349 -1.015", "H -1.177 -0.996 0.569", "H 1.022 -0.328 -3.306", "H 0.164 -1.660 -2.865", "H -1.411 2.208 1.098", "H -0.278 3.200 1.520", "H -0.596 -0.216 -3.065", "H -3.427 1.429 0.269", "H -2.108 0.801 -0.279", "H 0.335 1.180 1.231", "H 0.987 -0.275 1.632", "H 1.425 -1.043 3.615", "H 0.313 -1.864 2.939"], "saddle 2": ["N -1.397 0.543 -0.164", "Si -0.477 0.678 1.304", "N 1.091 1.336 1.407", "F -1.255 0.208 2.680", "N -1.237 2.476 1.622", "O 0.222 -0.984 1.128", "O 0.501 0.567 -2.273", "O 0.724 -3.812 -1.879", "O 1.502 -1.465 -0.867", "H -1.665 -0.395 -0.462", "H -2.169 1.183 -0.344", "H 1.927 0.764 1.342", "H 1.302 2.328 1.445", "H -1.018 3.149 0.880", "H -0.890 2.884 2.497", "H -2.259 2.453 1.704", "H 0.859 -1.261 0.137", "H -0.365 -1.725 1.347", "H 1.058 1.361 -2.268", "H -0.185 0.721 -1.569", "H 1.380 -4.199 -2.482", "H -0.086 -3.743 -2.410", "H 1.209 -2.330 -1.274", "H 1.230 -0.737 -1.499"], "intermediate 3": ["N -0.089 1.364 -1.206", "Si 1.321 0.799 -0.324", "N 2.468 1.792 0.468", "F 2.257 0.712 -1.749", "N 0.233 0.774 1.346", "O -0.820 -2.207 -0.242", "O -1.717 -0.691 -2.042", "O 1.392 -0.900 -0.122", "O -2.082 -1.341 1.859", "H 0.132 1.847 -2.078", "H -0.769 1.929 -0.697", "H 2.369 2.183 1.399", "H 3.285 2.149 -0.018", "H -0.604 0.180 1.299", "H -0.088 1.708 1.619", "H -1.341 -1.952 0.591", "H 0.784 0.417 2.133", "H -1.256 -1.674 -1.030", "H -1.112 0.085 -1.802", "H -1.467 -0.955 -2.942", "H 0.097 -1.760 -0.144", "H 1.996 -1.326 -0.750", "H -3.046 -1.288 1.753", "H -1.943 -1.844 2.678"], "saddle 3": ["N -0.148 1.303 -1.173", "Si 1.317 0.783 -0.321", "N 2.427 1.844 0.433", "F 2.207 0.752 -1.778", "N 0.272 0.714 1.369", "O -0.837 -2.272 -0.282", "O -1.622 -0.730 -1.967", "O 1.450 -0.904 -0.137", "O -2.105 -1.252 1.834", "H 0.056 1.822 -2.029", "H -0.814 1.859 -0.633", "H 2.350 2.208 1.377", "H 3.222 2.225 -0.069", "H -0.555 0.102 1.339", "H -0.063 1.638 1.663", "H -1.345 -2.008 0.536", "H 0.850 0.362 2.138", "H -1.274 -1.566 -1.165", "H -1.032 0.102 -1.702", "H -1.348 -1.002 -2.858", "H 0.074 -1.879 -0.151", "H 2.034 -1.309 -0.796", "H -3.048 -1.072 1.688", "H -2.067 -1.720 2.683"], "intermediate 4": ["N 2.552 -0.410 1.348", "Si 1.056 -0.840 0.178", "N 1.512 0.405 -0.921", "F 1.687 -2.351 0.041", "N -0.378 -1.409 -1.004", "O -2.344 0.811 -1.070", "O -2.638 -0.581 1.251", "O -0.340 2.584 -0.552", "O 0.059 -0.600 1.458", "H 2.519 0.558 1.688", "H 3.467 -0.537 0.903", "H 2.428 0.845 -0.853", "H 1.235 0.351 -1.901", "H -1.084 -0.672 -1.176", "H -0.886 -2.212 -0.618", "H -3.009 1.144 -1.691", "H 2.548 -1.006 2.182", "H -2.708 -0.011 0.447", "H -3.026 -0.059 1.971", "H -0.930 -0.628 1.375", "H -1.708 1.554 -0.911", "H -0.344 2.888 0.369", "H -0.030 -1.712 -1.921", "H 0.362 1.888 -0.591"], "saddle 4": ["N -0.864 0.185 2.401", "Si -0.383 0.447 0.546", "N 1.373 0.451 0.731", "F -0.642 2.089 0.801", "N -0.387 0.886 -1.342", "O -0.685 -1.184 0.275", "O 0.733 -2.260 -1.870", "O 2.733 -0.426 -1.514", "O -2.582 0.593 0.235", "H -0.536 0.957 2.989", "H -1.874 0.106 2.558", "H 1.735 -0.301 1.319", "H 1.775 1.325 1.072", "H -0.020 0.136 -1.935", "H -3.070 -0.235 0.370", "H -0.221 -1.598 -0.487", "H -0.445 -0.675 2.769", "H -3.073 1.285 0.707", "H 2.731 0.261 -2.197", "H 1.052 -3.154 -1.675", "H 0.184 1.716 -1.533", "H -1.332 1.092 -1.676", "H 1.533 -1.677 -1.819", "H 2.265 -0.017 -0.724"], "intermediate 5": ["N -0.245 0.874 0.902", "Si -0.778 0.288 -0.705", "N -2.589 -0.131 -0.089", "F -1.194 -0.527 -2.144", "N 1.019 0.460 -1.458", "O -0.296 -1.476 -0.093", "O 2.421 0.768 1.454", "O 1.958 -1.855 1.075", "O -1.233 1.831 -1.274", "H -0.567 1.826 1.082", "H 1.431 0.895 1.267", "H -2.632 -0.966 0.503", "H -2.975 0.642 0.461", "H 1.451 1.341 -1.165", "H -1.515 1.853 -2.199", "H 0.588 -1.644 0.404", "H -0.569 0.307 1.687", "H -0.390 -2.170 -0.765", "H 1.884 -2.332 1.916", "H 2.552 1.058 2.369", "H 2.252 -0.932 1.311", "H 1.667 -0.286 -1.187", "H 0.993 0.467 -2.481", "H -3.233 -0.290 -0.870"], "saddle 5": ["N -0.250 0.947 0.934", "Si -0.783 0.186 -0.634", "N -2.604 -0.170 0.035", "F -1.241 -0.626 -2.087", "N 0.991 0.448 -1.449", "O -0.262 -1.403 0.011", "O 2.263 0.639 1.514", "O 1.929 -1.749 1.132", "O -1.295 1.715 -1.269", "H -0.535 1.926 0.997", "H 1.237 0.857 1.289", "H -2.631 -0.904 0.748", "H -3.022 0.669 0.448", "H 1.391 1.357 -1.200", "H -1.597 1.665 -2.186", "H 0.987 -1.659 0.631", "H -0.652 0.483 1.751", "H -0.469 -2.135 -0.588", "H 2.197 -0.697 1.351", "H 2.397 0.862 2.449", "H 2.572 -2.106 0.495", "H 1.678 -0.262 -1.181", "H 0.929 0.427 -2.471", "H -3.229 -0.469 -0.720"], "intermediate 6": ["N -1.029 0.338 2.398", "Si -0.783 0.604 0.470", "N 1.125 0.344 0.810", "F -0.531 2.256 0.812", "N -0.384 1.004 -1.397", "O -0.843 -1.092 0.157", "O 0.958 -2.578 -1.231", "O 2.291 -0.287 -1.841", "O -2.466 0.797 0.206", "H -0.434 0.933 2.984", "H -1.996 0.553 2.658", "H 1.302 -0.469 1.408", "H 1.543 1.154 1.276", "H 0.560 0.750 -1.719", "H -2.787 1.701 0.322", "H 0.262 -2.070 -0.736", "H -0.862 -0.632 2.686", "H -1.735 -1.406 -0.049", "H 3.255 -0.373 -1.876", "H 0.489 -3.006 -1.963", "H -0.509 2.001 -1.598", "H -1.038 0.499 -2.001", "H 1.936 -1.203 -1.725", "H 1.676 0.180 -0.050"], "saddle 6": ["N -1.189 -1.727 -1.288", "Si -0.323 -0.105 -0.729", "N 0.848 1.402 -0.399", "F -0.013 0.153 -2.331", "N 2.083 -1.440 -1.419", "O -1.736 0.651 -0.379", "O -1.619 2.428 1.666", "O -0.003 0.658 3.001", "O 0.208 -0.845 0.687", "H -1.845 -1.574 -2.062", "H -0.526 -2.443 -1.604", "H 1.833 1.164 -0.555", "H 0.640 2.200 -1.011", "H 0.089 0.034 2.243", "H 1.062 -1.292 0.585", "H -0.427 0.145 3.705", "H -1.723 -2.145 -0.518", "H -1.748 1.339 0.335", "H 2.628 -0.710 -1.883", "H -2.466 2.560 2.118", "H 1.785 -2.081 -2.158", "H 2.745 -1.964 -0.839", "H -1.087 1.851 2.269", "H 0.783 1.738 0.567"], "the products' complex": ["N -2.058 -0.809 -0.397", "Si -0.521 0.222 -1.007", "N 0.937 1.205 -1.834", "F -1.018 -0.127 -2.530", "N 3.102 -0.749 -0.259", "O -1.057 1.617 -0.330", "O -2.010 1.318 2.191", "O -0.151 -0.705 2.528", "O 0.464 -0.811 -0.211", "H -2.947 -0.420 -0.728", "H -2.017 -1.776 -0.734", "H 1.528 0.621 -2.435", "H 0.585 1.965 -2.426", "H 0.122 -0.853 1.594", "H 1.497 -0.755 -0.257", "H -0.483 -1.564 2.832", "H -2.121 -0.861 0.625", "H -1.538 1.559 0.536", "H 3.497 0.124 0.100", "H -2.912 0.987 2.317", "H 3.502 -0.891 -1.191", "H 3.465 -1.500 0.333", "H -1.418 0.562 2.425", "H 1.555 1.642 -1.143"], "saddle 7": ["N 2.103 0.500 1.111", "Si 1.067 -0.789 0.350", "N 0.774 -0.215 -1.213", "F 2.020 -2.072 0.487", "N -0.709 -2.896 -1.249", "O -1.118 1.921 -0.822", "O -2.428 0.264 0.920", "O 0.658 2.868 1.076", "O -0.190 -1.019 1.308", "H 1.586 1.426 1.147", "H 2.984 0.669 0.605", "H 1.540 0.220 -1.729", "H 0.281 -0.902 -1.793", "H -1.681 -2.666 -1.031", "H -0.422 -3.599 -0.563", "H -1.429 2.381 -1.616", "H 2.366 0.270 2.079", "H -2.148 0.918 0.235", "H -3.108 -0.282 0.495", "H -1.076 -0.554 1.160", "H -0.049 2.672 0.417", "H 0.191 3.034 1.910", "H -0.723 -3.372 -2.154", "H -0.488 1.223 -1.131"], "saddle 8": ["N -1.417 -0.759 -0.447", "Si -0.415 -0.211 -1.708", "N -0.963 0.948 -2.785", "F -0.011 -1.512 -2.571", "N 1.228 0.185 -1.022", "O -0.085 1.236 2.677", "O -0.065 -1.436 1.954", "O -0.735 1.971 0.107", "O 2.229 -1.917 0.542", "H -2.004 -0.052 -0.001", "H -1.988 -1.576 -0.676", "H -1.430 1.794 -2.466", "H -0.535 1.066 -3.702", "H 1.140 1.005 -0.405", "H 1.903 0.432 -1.758", "H -0.090 0.257 2.548", "H -0.759 1.406 3.352", "H 1.656 -0.598 -0.459", "H -0.580 -1.291 1.118", "H -0.556 -2.101 2.459", "H -0.505 2.897 -0.056", "H -0.536 1.810 1.062", "H 3.030 -1.695 1.041", "H 1.490 -1.860 1.195"], "intermediate 7": ["N -1.646 -0.352 -0.385", "Si -0.026 0.163 -1.324", "N 1.521 0.665 -2.395", "F -0.826 -0.109 -2.733", "N -0.052 1.713 -0.574", "O 0.847 -1.103 -0.753", "O 1.085 1.359 2.054", "O -0.921 -0.436 2.495", "O 0.081 -2.678 1.302", "H -1.935 -1.306 -0.627", "H -2.440 0.252 -0.624", "H 2.328 0.930 -1.820", "H 1.339 1.449 -3.032", "H -0.913 2.070 -0.162", "H -1.346 -0.340 3.360", "H 0.510 -1.702 -0.037", "H -1.545 -0.329 0.644", "H -0.638 -3.296 1.103", "H -0.176 0.218 2.473", "H -0.328 -1.976 1.865", "H 0.809 1.501 1.114", "H 0.485 2.487 -0.963", "H 1.955 0.936 2.000", "H 1.831 -0.118 -2.980"]}, "notes_on_the_results": {"doubts": ["For saddle 4: the surface is so flat that the vibrations don't confirm it as a saddle."]}, "run_times": ["search by a learned potential (OrbMol-v2) plus a model of solvation (24 atoms): 714 s on 32 vCPUs (AMD EPYC).", "convergence of saddles, with the descents to their ends, by B3LYP-D4 in C-PCM water, in PySCF, 10 runs (24 atoms): 225 to 639 s each on 8 vCPUs (AMD EPYC).", "relaxation of the lowest candidates by B3LYP-D4 in C-PCM water, in PySCF, 11 runs (24 atoms): 110 to 914 s each on 8 vCPUs (AMD EPYC).", "vibrations by B3LYP-D4 in C-PCM water, in PySCF, 18 runs (24 atoms): 335 to 633 s each on 16 vCPUs (AMD EPYC, Intel Xeon).", "def2-TZVPD single points in PySCF, in four functionals in SMD water, and in ωB97M-V also in C-PCM and a vacuum, 23 runs (3 to 24 atoms): 14 to 606 s each on 4 vCPUs (AMD EPYC, Intel Xeon).", "search by a learned potential (OrbMol-v2) plus a model of solvation, 2 runs (11 to 13 atoms): 122 to 310 s each on 16 vCPUs (AMD EPYC).", "relaxation of the lowest candidates by B3LYP-D4 in C-PCM water, in PySCF, 5 runs (3 to 13 atoms): 17 to 107 s each on 4 vCPUs (AMD EPYC, Intel Xeon).", "vibrations by B3LYP-D4 in C-PCM water, in PySCF, 5 runs (3 to 13 atoms): 7 to 154 s each on 4 vCPUs (AMD EPYC, Intel Xeon).", "search by a learned potential (OrbMol-v2) plus a model of solvation, 3 runs (3 to 10 atoms): 10 to 41 s each on 4 vCPUs (AMD EPYC)."]}